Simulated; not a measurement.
{"formula": "TlRe3Se4Cl2", "space_group": "P-1", "property": "lattice thermal conductivity", "of": {"temperature_K": 600}, "method": {"name": "the phonons' Boltzmann equation with three-phonon, four-phonon and isotope scattering, and wave-like tunnelling between branches, on forces from r²SCAN+rVV10", "program": "The DFT code, phono3py 4.13 and FourPhonon 1.3, with our own scripts for the force constants", "known_error": "In our test of r²SCAN near 300 K on 7 crystals with such strongly damped phonons, it was typically a factor of 1.4 from the measured value, and mostly too low."}, "notes": ["The crystal is taken as perfectly ordered, and any mixing of its elements on one kind of site, as in a solid solution, would usually lower the conductivity, and greatly if their masses differ widely.", "The conductivity is a mean over directions, for the perfect lattice as it is at 0 K, whether or not that survives to this temperature.", "The force constants were fitted to the forces in 142 randomly displaced supercells, with Born charges found by perturbation theory with r²SCAN.", "The strongest bonds set the cubic forces' share, which says little of a loosely held atom.", "The carriers' medians are weighted by the heat that each mode carries, and that of the free path needn't be the product of the other two. These medians follow whichever modes still carry the heat, so more scattering can raise them.", "Branches are counted from the lowest at each wavevector.", "The phonons' mesh has 315 wavevectors, and a listed mode's share of the heat is that of all its equivalent wavevectors together. The modes nearest Γ also stand for the longer waves that the mesh misses, so their shares, and those of the lowest frequencies, depend on the mesh. The four-phonon rates are sampled at random, so the lifetime and share of a mode that is scattered mostly that way can be far off.", "Tunnelling between branches is in the conductivity, and is left out of the shares of the heat and of the medians.", "An element's sites are numbered in the order in which the structure lists them.", "Wavevectors q are in the reciprocal axes of the conventional cell.", "The vibrations are calculated without spin–orbit coupling, which can shift them with such heavy atoms.", "The remaining notes are on the crystal's structure and ground state.", "The gap in r²SCAN+rVV10 is typically 20 to 30% too narrow, by our tests."], "caution": "Some of these results are doubtful; see the notes after them.", "structure": {"cell": {"a": 6.592, "b": 8.764, "c": 8.842, "alpha": 84.94, "beta": 82.5, "gamma": 68.87}, "sites": [["Tl", "2i", 0.2012, 0.1311, 0.4672], ["Re", "2i", 0.2757, 0.4204, 0.0244], ["Re", "2i", 0.3221, 0.6839, 0.1047], ["Re", "2i", 0.4068, 0.6032, 0.8158], ["Se", "2i", 0.0209, 0.7152, 0.942], ["Se", "2i", 0.2002, 0.4967, 0.3006], ["Se", "2i", 0.3628, 0.3423, 0.7505], ["Se", "2i", 0.4557, 0.8555, 0.8978], ["Cl", "2i", 0.0848, 0.9218, 0.2414], ["Cl", "2i", 0.2872, 0.7412, 0.5758]], "relaxed_in": "r²SCAN+rVV10", "starting_structure": "a calculated one from the Materials Project"}, "values": {"conductivity_W_per_m_K": 0.33, "conductivity_by_axis_W_per_m_K": {"a": 0.46, "b": 0.26, "c": 0.28}, "principal_conductivities_W_per_m_K": [0.25, 0.28, 0.47], "isotopically_pure_conductivity_W_per_m_K": 0.34, "conductivity_in_100_nm_grains_W_per_m_K": 0.31, "conductivity_by_axis_within_one_100_nm_grain_W_per_m_K": {"a": 0.43, "b": 0.24, "c": 0.26}, "frequency_below_which_heat_is_carried_in_100_nm_grains_cm-1": {"50%": 25, "90%": 187}, "percent_of_heat_by_the_lowest_three_branches_in_100_nm_grains": 51, "lattice_thermal_diffusivity_mm2_per_s": 0.19, "isochoric_heat_capacity_MJ_per_m3_K": 1.72, "heat_carriers": {"median_free_path_nm": 5.3, "median_speed_km_per_s": 1.3, "median_lifetime_ps": 4.3, "percent_of_heat_capacity_that_carries_half_the_heat": 0.61}, "frequency_below_which_heat_is_carried_cm-1": {"50%": 21, "90%": 167}, "percent_of_heat_by_frequency_cm-1": {"0 to 25": 56, "25 to 50": 23, "50 to 75": 5, "75 to 100": 0, "100 to 125": 2, "125 to 150": 2, "150 to 175": 3, "175 to 200": 1, "200 to 225": 3, "225 to 250": 3, "over 250": 2}, "percent_of_heat_by_branch": {"1": 20, "2": 26, "3": 10, "4": 7, "5": 3, "6": 3, "7 to 60": 30}, "modes_that_carry_the_most_heat": [{"branch": 2, "at": "q = (1/9, 0, 0)", "equivalent_wavevectors": 2, "frequency_cm-1": 9, "speed_km_per_s": 1.5, "lifetime_ps": 46, "percent_of_heat": 4.5}, {"branch": 3, "at": "q = (0, 0, 1/5)", "equivalent_wavevectors": 2, "frequency_cm-1": 18, "speed_km_per_s": 2.1, "lifetime_ps": 13, "percent_of_heat": 3.7}, {"branch": 1, "at": "q = (1/9, 0, 0)", "equivalent_wavevectors": 2, "frequency_cm-1": 8, "speed_km_per_s": 1.4, "lifetime_ps": 28, "percent_of_heat": 2.5}, {"branch": 2, "at": "q = (1/9, 1/7, 0)", "equivalent_wavevectors": 2, "frequency_cm-1": 10, "speed_km_per_s": 1.7, "lifetime_ps": 15, "percent_of_heat": 1.9}, {"branch": 2, "at": "q = (1/9, 0, 1/5)", "equivalent_wavevectors": 2, "frequency_cm-1": 15, "speed_km_per_s": 1.5, "lifetime_ps": 17, "percent_of_heat": 1.9}, {"branch": 2, "at": "q = (0, 1/7, −1/5)", "equivalent_wavevectors": 2, "frequency_cm-1": 14, "speed_km_per_s": 1.4, "lifetime_ps": 22, "percent_of_heat": 1.8}, {"branch": 1, "at": "q = (0, 0, 1/5)", "equivalent_wavevectors": 2, "frequency_cm-1": 9, "speed_km_per_s": 1.3, "lifetime_ps": 17, "percent_of_heat": 1.7}, {"branch": 1, "at": "q = (1/9, 1/7, 0)", "equivalent_wavevectors": 2, "frequency_cm-1": 9, "speed_km_per_s": 1.4, "lifetime_ps": 19, "percent_of_heat": 1.6}], "heat_capacity_weighted_anharmonic_linewidth_percent_of_frequency": 5.0, "that_linewidth_without_four_phonon_scattering_percent": 3.0, "cubic_forces_at_classical_thermal_displacements_percent_of_harmonic": 18, "four_phonon_percent_of_heat_carrying_phonons_scattering": 28, "tunnelling_percent_of_conductivity": 38}, "ground_state": {"method": "r²SCAN+rVV10", "program": "dft", "energy_above_hull_meV_per_atom": 0, "magnetic_order": "none"}, "notes_on_the_results": {"notes": ["The direction of the lowest principal value lies 11° from the normal to a and c.", "The conductivity would be 43% higher without four-phonon scattering, and unchanged in the relaxation-time approximation.", "Our own correction for the longest sound waves, which phono3py's mesh samples poorly, gives 10% of the conductivity.", "The grains' walls are taken to scatter every phonon. The conductivity in grains includes 0.13 W/(m K) of tunnelling, which was calculated again with the walls' scattering added to the modes' widths. The values by axis within one grain include tunnelling.", "Tunnelling isn't calculated again for the mean values without four-phonon scattering and with one isotope of each element, but is held at 0.13 W/(m K).", "By the fitted force constants, the lowest optical mode at Γ is 22 cm⁻¹, moving the atoms mostly along c, with 97% of its kinetic energy on Tl; and the lowest mode of the waves that double the cell, at q = (0, 1/2, 0), is 15 cm⁻¹, with 39% of its kinetic energy on Re (13% on Re1 and 13% on Re2), 34% on Tl and 22% on Se. Under 40 cm⁻¹ the fit can be off by tens of cm⁻¹, and can hide a weak instability. A mode can be low because its atoms are heavy, so these shares needn't show which atom is held most loosely.", "At 600 K its phonons are strongly damped. Heat then also shifts their frequencies, which is left out, and can change the value by a third or more.", "A separate calculation of its harmonic spectrum, by frozen waves, found no imaginary mode at its own wavevectors."]}, "run_times": {"this_property": ["Drawing of randomly displaced supercells: 2 s on 4 vCPUs (AMD EPYC).", "r²SCAN+rVV10 single point, 146 runs: from 18 s (80 atoms, 3 k-points) to 3.2 min (100 atoms, 9 k-points) on 16 vCPUs (Intel Xeon), summing to 2.2 h.", "r²SCAN DFPT permittivity and Born charges with their ground state (20 atoms, 36 k-points, further k-points of its own for the field's response): 64 s on 16 vCPUs (AMD EPYC).", "phono3py and FourPhonon, phonon Boltzmann transport with three-phonon scattering and randomly sampled four-phonon processes, after a fit of force constants to given forces (20 atoms, 315 three-phonon q-points): 22 min on 16 vCPUs (AMD EPYC).", "Together these used 41 vCPU-hours."]}}